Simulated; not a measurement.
{"step": "SiHCH3* → SiCH3* + H*", "face": "MnP-type RhSi(011)", "about": "Part of a network of reactions for the thermal atomic layer deposition of RhSi on itself. The slab was cut from the crystal at rev-vdW-DF2's lattice (a = 5.570, b = 3.107, c = 6.393 Å), and is 7.0 Å thick, with its lowest 50% of atoms held and Si outermost. In rev-vdW-DF2 it had the lowest surface energy of 38 endings of 9 low-index faces that aren't polar, each in its smallest cell, at chemical potentials midway between those of the film's equilibria with its two neighbouring solids. In rev-vdW-DF2's tests of this slab with Cl, CO and an adatom, a finer k-mesh than the energies' moved an energy of adsorption by up to 0.02 eV (1.2%), and more held layers by 0.05 eV (3.8%), where the percentages are of those energies' mean size. The film is taken to be this form of the crystal, though it may grow in another, or be amorphous.", "method": "Plane-wave PAW DFT in our DFT code. rev-vdW-DF2 made the structures and vibrations, from starts that learned potentials proposed, and r²SCAN+rVV10, optB88-vdW and RPBE are single points on those structures. optB88-vdW is close kin to rev-vdW-DF2, so their agreement shows little, and RPBE has no dispersion, so it binds large fragments too weakly. A star marks what is adsorbed. Each fragment is alone in its cell on a clean face, where a film that grows is crowded and rough. Energies are electronic, with no zero-point energy unless they say so. The slab is Rh48Si48, with its lowest 48 atoms held, in a cell of 1.58 nm² by 25 Å, with a dipole correction. Its k-mesh is 2×2 shifted for structures and 2×2 shifted for energies, which are extrapolated from a Gaussian smearing of 0.2 eV. Each energy had a search for lower electronic states. rev-vdW-DF2's also tested for a magnet, and the other methods have spin only where it found one. Wavenumbers are with the slab held still, so by the reduced mass the stretch of a bond to one of its atoms is too low, by up to about half where that atom is much the lighter. Reactants and products are each at their lowest found, and apart, from runs that aren't among those timed here. Atoms count as bonded within 1.22 times the sum of their covalent radii plus 0.1 Å, and hollows of different stacking aren't told apart.", "search": "The learned potential PET-MAD began 18 scans and 40 guesses with the bonds half made, and refined the lowest, which it also tried at 24 other places. Another learned potential climbed from 32 copies of the lowest tops. DFT tried 4 of the lowest paths, and a lower one may exist. Moves between sites and conformers are taken to be faster than the step. One calculator jumped between all these structures, which is the likely cause of any warning on its trajectory's energy.", "known_errors": ["Against 15 barriers of small molecules on Ru, Rh, Ir and NiAl, derived from measurements (three are those of functionals that match molecular beams, one of them RPBE), the mean absolute error was 0.41 eV (46% of the mean size) in rev-vdW-DF2, 0.50 (55%) in r²SCAN+rVV10, 0.35 (39%) in optB88-vdW and 0.16 (18%) in RPBE. On average rev-vdW-DF2 put the 7 from the gas 0.56 eV (77%) too low, the 5 splittings on the surface 0.29 eV (31%) too low and the 3 recombinations 0.28 eV (22%) too high. In rev-vdW-DF2, 29 differences between them of over 0.2 eV (0.87 on average) were 58% off, and 86% had the right sign. So rev-vdW-DF2 missed our pass mark (0.2 eV and 25%, with differences under 50% off and 85% right in sign). RPBE met it. Trends between faces are barely tested. No measured case had a halogen, a precursor or a large ligand, or was on Mo or a silicide.", "A random 162 steps were searched again on PET-MAD alone, about three times as hard and from another seed. In rev-vdW-DF2 its top was over 0.1 eV lower (about 14% of a typical barrier) in 24, and that much higher in 11. Only 10 of the lower ones were converged saddles that lead to the products, and those were at most 0.5 eV lower.", "As a test of the program alone, VASP made r²SCAN+rVV10 single points on the same structures for 1099 steps of smaller fragments without spin. Its barriers differed from our DFT code's by a mean 0.004 eV (0.6% of their mean size), and by at most 0.03."], "outcome": "The top is a saddle that was converged on DFT's forces, with a negative curvature along its mode. DFT relaxations from its two sides gave the structures before and after it. Those could stop at 0.05 eV/Å, so either may be a shelf and no true minimum.", "top_above_the_reactants_eV": {"rev-vdW-DF2": 0.35, "r²SCAN+rVV10": 0.35, "optB88-vdW": 0.37, "RPBE": 0.31, "range": "0.06 eV, 17% of their mean size (0.02 eV without RPBE)"}, "reaction_energy_eV": {"rev-vdW-DF2": 0.02, "r²SCAN+rVV10": -0.01, "optB88-vdW": 0.02, "RPBE": -0.18, "range": "0.20 eV, of values near zero (0.03 eV without RPBE)", "signs": "too near zero to tell"}, "rates": {"about": "By transition-state theory, at kT/h over the highest in free energy of the top and the two sides, with no tunnelling, diffusion or count of equivalent paths. Where two fragments meet, a constant is per site, and is to be multiplied by both coverages. The adsorbate's atoms vibrate harmonically on a rigid slab, with imaginary modes and those under 50 cm⁻¹ raised to that, which understates the entropy of what is loosely bound.", "°C": [200, 300, 400], "forward": {"rev-vdW-DF2_zero_point_change_to_the_top_eV": -0.03, "rev-vdW-DF2_prefactor_over_the_top_at_300_°C_per_s": "4.8e+12", "log10_rate_constant_per_s": {"rev-vdW-DF2": [9.2, 9.8, 10.3], "r²SCAN+rVV10": [9.2, 9.9, 10.3], "optB88-vdW": [9.0, 9.6, 10.1], "RPBE": [9.6, 10.2, 10.6], "range": [0.6, 0.6, 0.5], "range_without_RPBE": [0.2, 0.3, 0.2]}}, "backward": {"rev-vdW-DF2_zero_point_change_to_the_top_eV": -0.01, "rev-vdW-DF2_prefactor_over_the_top_at_300_°C_per_s": "2.8e+12", "log10_rate_constant_per_s": {"rev-vdW-DF2": [8.9, 9.6, 10.0], "r²SCAN+rVV10": [8.7, 9.4, 9.8], "optB88-vdW": [8.8, 9.4, 9.9], "RPBE": [7.3, 8.2, 8.9], "range": [1.6, 1.4, 1.1], "range_without_RPBE": [0.2, 0.2, 0.2]}}}, "in_rev-vdW-DF2": {"apart": {"SiHCH3*": "Si to 2 Rh", "SiCH3*": "Si to 4 Rh and 2 Si", "H*": "H to 1 Si"}, "along_the_path": {"before": {"eV_against_the_top_on_the_structures_mesh": -0.34, "parting_Si5–H6_Å": 1.51, "bonded": "Si to 2 Rh"}, "top": {"eV_against_the_top_on_the_structures_mesh": 0.0, "parting_Si5–H6_Å": 3.03, "bonded": "Si to 2 Rh; H to 1 Si"}, "after": {"eV_against_the_top_on_the_structures_mesh": -0.4, "parting_Si5–H6_Å": 4.04, "bonded": "Si to 3 Rh and 2 Si; H to 1 Si"}}, "at_the_top": {"bonds_to_the_slab_Å": {"Si5–Rh(s)": [2.25, 2.28], "H6–Si(s)": [1.52]}, "own_bonds_Å": {"C1–H2": 1.1, "C1–H3": 1.1, "C1–H4": 1.1, "C1–Si5": 1.87}, "bader_charge_e": 0.24, "bader_charges_e": {"C1": -0.76, "H2": 0.05, "H3": 0.06, "H4": 0.05, "Si5": 1.5, "H6": -0.65}, "work_function_eV": {"clean": 4.84, "with_it": 4.43}, "d_band_centre_of_the_bonded_atoms_when_clean_eV": -2.06, "largest_move_of_a_slab_atom_Å": 0.29, "wavenumbers_cm-1": "56i 80 94 107 266 289 513 637 678 712 734 1206 1377 1384 1958 2937 3020 3030", "structure_Å": "C1 0.00 0.00 2.87; H2 0.79 -0.68 3.23; H3 0.38 1.03 2.89; H4 -0.88 -0.07 3.53; Si5 -0.46 -0.44 1.11; H6 -0.05 -3.37 1.76; Rh(s) 0.50 -1.24 -0.75; Rh(s) -2.12 -0.26 -0.44; Si(s) 0.24 -3.55 0.28"}}, "run_times": ["a search for a fragment's poses with the learned potential PET-MAD (102 atoms): 222 s on 16 vCPUs (AMD EPYC).", "a search for a step's saddles with the learned potential PET-MAD (102 atoms): 1,287 s on 16 vCPUs (AMD EPYC).", "rev-vdW-DF2 search for a saddle and its ends in our DFT code, with the learned potential PET-MAD choosing the steps, 2 runs (102 atoms): 1,402 to 1,923 s each on 16 vCPUs (AMD EPYC, Intel Xeon).", "rev-vdW-DF2 relaxation of a slab in our DFT code (96 atoms): 34 s on 16 vCPUs (AMD EPYC).", "rev-vdW-DF2 single point on a slab in our DFT code, with a search for lower electronic states, 3 runs (96 to 102 atoms): 30 to 249 s each on 16 vCPUs (AMD EPYC).", "r²SCAN+rVV10 single point on a slab in our DFT code, with a search for lower electronic states, 2 runs (96 to 102 atoms): 138 to 307 s each on 16 vCPUs (AMD EPYC, Intel Xeon).", "optB88-vdW single point on a slab in our DFT code, with a search for lower electronic states, 2 runs (96 to 102 atoms): 26 to 44 s each on 16 vCPUs (AMD EPYC).", "RPBE single point on a slab in our DFT code, with a search for lower electronic states, 2 runs (96 to 102 atoms): 19 to 53 s each on 16 vCPUs (AMD EPYC, Intel Xeon).", "searches for saddles and their ends with a learned potential, and not DFT (102 atoms): 27 s on one shared H100.", "rev-vdW-DF2 force constants of an adsorbate by finite differences in our DFT code (102 atoms): 1,640 s on 16 vCPUs (Intel Xeon)."]}